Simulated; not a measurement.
{"formula": "SrZnCo2F8", "space_group": "P2/m", "property": "band gap and magnetic moments under pressure", "method": {"name": "r²SCAN+U (U = 2.3 eV on Co), from cells of slightly less and more volume with the shape and atoms relaxed, at 0 K", "program": "dft", "known_error": "In our tests of r²SCAN on nine mostly stiff crystals without moments, the gap's dE/d ln V was on average 1.0 eV from the measured one and its dE/dP 7 meV per GPa, though a soft crystal's error per GPa can be many times that, and those tests say nothing of a magnet's slopes."}, "notes": ["The remaining notes are on the crystal's structure and ground state.", "In our tests on five chlorides and bromides, the gap in r²SCAN with a U was up to 1.5 eV too narrow. We have tested no fluoride, whose gap may be several eV too narrow.", "r²SCAN+U can choose the wrong magnetic order, or give one to a crystal that really has none."], "caution": "Some of these results are doubtful; see the notes after them.", "values": {"gap_slope_with_pressure_meV_per_GPa": null, "gap_slope_with_log_volume_eV": null, "least_direct_gap_slope_with_log_volume_eV": null, "log_moment_slope_with_log_volume": 0.01, "hydrostatic_bulk_modulus_GPa": 58.7}, "structure": {"cell": {"a": 4.836, "b": 6.668, "c": 4.927, "beta": 91.71}, "sites": [["Sr", "1a", 0, 0, 0], ["Zn", "1b", 0, 0.5, 0], ["Co", "2l", 0.5, 0.2643, 0.5], ["F", "2m", 0.3679, 0, 0.7004], ["F", "2n", 0.3194, 0.5, 0.7124], ["F", "4o", 0.1858, 0.2845, 0.2267]], "relaxed_in": "r²SCAN+U (U = 2.3 eV on Co)", "starting_structure": "a calculated one from the Alexandria database"}, "ground_state": {"method": "r²SCAN+U", "program": "dft", "energy_above_hull_meV_per_atom": 75, "band_gap_eV": 3.98, "magnetic_order": "antiferromagnetic"}, "notes_on_the_results": {"notes": ["With 2% less and more volume (steps of 0.02 in ln V), and the shape and atoms relaxed, in the same magnetic order, the pressure changes by +1.12 and −1.23 GPa, which is a bulk modulus of 58.7 GPa. Each 1% of volume changes a by 0.62%, b by 0.09% and c by 0.29%, and the angles too.", "The r²SCAN+U gap changes by −24 meV when squeezed and by +37 meV when stretched. Those make no single slope. The squeezed side alone gives a dE/d ln V of 1.18 eV and the stretched side 1.84, and neither counts as a result.", "The least direct gap changes by −24 meV when squeezed and by +37 meV when stretched. Those make no single slope. The squeezed side alone gives a dE/d ln V of 1.18 eV and the stretched side 1.84, and neither counts as a result.", "The integral of the spin density's size, which is 0.50 μB per atom, changes by −0.02% when squeezed and by +0.02% when stretched, so d ln m/d ln V is 0.01."]}, "run_times": {"this_property": ["r²SCAN+U relaxation in a fixed cell, 9 runs (24 atoms, 120 k-points, spin-polarised): from 34 s to 82 s (both of those: 5 steps) on 16 vCPUs (AMD EPYC), summing to 8.7 min.", "r²SCAN+U single point with band energies, 3 runs (24 atoms, 120 k-points, bands at 48 k-points, spin-polarised): 25 to 31 s each on 16 vCPUs (AMD EPYC), summing to 86 s.", "Together these used 2.7 vCPU-hours."]}}